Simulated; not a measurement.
{"reaction": "ZnH(OiPr) → Zn(OiPr) + H", "what": "Loss of H from hydrido(isopropoxo)zinc as a radical, in the gas", "ligands": {"OiPr": "isopropoxo"}, "about": "Each species is calculated as one uncharged molecule in vacuum, in its lowest form found, whatever its form in a real solid, liquid or vapour. Molecules are chosen to fill series, and some have never been made.", "series": ["Loss of X from Zn(OiPr)X as a radical, in the gas", "Loss of H from ZnHZ as a radical, in the gas"], "method": {"program": "The DFT code, in Gaussian basis sets, with all electrons and scalar relativity (X2C).", "structures": "Shapes, conformers and spins were searched with the learned potential OrbMol-v2. The lowest few of each spin were then relaxed in PBE0-D3(BJ), which also gave the harmonic vibrations. That used x2c-TZVPPall on C and H, and the energies' basis on other atoms.", "energies": "Single points on those structures, each with a search for lower electronic states, in x2c-TZVPPall (quadruple zeta from K on) with added diffuse functions, and with no counterpoise correction. Open shells are unrestricted, and so is a singlet where that lowers it. Each species has the spin that is lowest in ωB97M-V, which is the main method. ωB97M(2) is a double hybrid.", "CCSD(T)": "On restricted Hartree–Fock orbitals, in x2c-TZVPPall, plus MP2's change on going to x2c-QZVPPall with added diffuse functions. Hf to Hg instead have cc-pwCVTZ-PP and cc-pwCVQZ-PP, with core potentials. The valence is correlated, with any shells just under it, and the rest is frozen. It isn't extrapolated to a complete basis.", "thermal_terms": "An ideal gas at 1 bar, of rigid rotors with PBE0-D3(BJ)'s unscaled harmonic vibrations. The entropy of modes under about 100 cm⁻¹ is damped by Grimme's formula. Only one conformer counts, so entropies and free energies of floppy molecules are rough. All the methods share these terms, and the spin–orbit shift.", "charges_and_bond_orders": "Intrinsic charges and spin populations come from the DFT code's own form of intrinsic atomic orbitals, and bond orders are Wiberg–Mayer indices in similar orbitals.", "spin_orbit_coupling": "Only degenerate radicals' first-order lowering is counted, from their PBE0 orbitals, or for a free atom from the DFT code's built-in PBE atom."}, "check_against_measurements": "On 36 measured main-group bond enthalpies (nearly all to H, halogens or alkyls, and none of them to Ga or In), ωB97M-V is off by a mean of 10 kJ/mol (3.1%), and passes the marks that were set beforehand. Its changes between like molecules are 18% off, and 40 of the 40 clear ones have the right sign. The other methods' mean errors are PBE0-D3(BJ) 4.7% on 39, r²SCAN-D4 5.4% on 39, ωB97M(2) 3.3%, CCSD(T) 3.3% on 38. Cases that the two ωB97M functionals were probably fitted to don't count for those.", "check_of_the_search": "Of 139 random reactions that were searched again, with 2.5 times the effort and other random starts, 0 of 263 species and 2 of 32 saddles came out over 4 kJ/mol lower. The largest fall in a barrier was 41 kJ/mol (13%). The reaction enthalpies moved by a mean of 0.1 kJ/mol (0.04%). That leaves out 1 whose repeat hadn't ended.", "products_less_reactants": {"enthalpy_at_298_K_kJ_per_mol": {"ωB97M-V": 342.6, "PBE0-D3(BJ)": 323.9, "r²SCAN-D4": 330.7, "ωB97M(2)": 340.4, "CCSD(T)": 346.1}, "agreement": "The 5 values agree on its sign. They span 22 kJ/mol, or 6% of ωB97M-V's.", "its_parts_kJ_per_mol": {"ωB97M-V electronic energy": 356.8, "spin–orbit shift": 0.0, "PBE0-D3(BJ) zero-point energy": -19.2, "heating to 298 K": 5.0}, "PBE0-D3(BJ)_entropy_at_298_K_J_per_mol_K": 113, "ωB97M-V_Gibbs_energy_at_1_bar_kJ_per_mol": {"298 K": 309, "500 K": 285, "700 K": 261}, "D3(BJ)_dispersion's_part_of_PBE0's_value_kJ_per_mol": 0.9}, "the_broken_bond_in_PBE0-D3(BJ)": {"ligand": "H", "distances_Å": {"Zn–H": 1.497}, "bond_order": 0.67, "relaxed_force_constant_N_per_m": 242, "ligand's_intrinsic_charge_e": -0.44, "ligand's_Bader_charge_e": -0.3, "electronic_energy_to_part_the_unrelaxed_fragments_kJ_per_mol": 340, "their_relaxation_afterwards_kJ_per_mol": {"the rest": -3, "the ligand": 0}}, "ceilings_on_the_rate": {"method": "A rough ceiling, as no path was searched: the equilibrium constant, times the rate at which the two products would rejoin if every collision of hard spheres 5 Å across did so, and at most kT/h. A barrier to rejoining, a change of spin or the need to line up makes the real rate lower, perhaps by powers of ten. It's the forward rate alone, in the high-pressure limit, so a small molecule at a reactor's pressure can be far slower, and a surface far faster. The rates aren't checked against measurements, and an error of 10 kJ/mol changes one 8-fold at 300 °C. The methods share their entropies, whose error can be tenfold too, and isn't in the spread.", "200 °C": {"log10_of_the_rate_per_s": {"ωB97M-V": -21.3, "PBE0-D3(BJ)": -19.2, "r²SCAN-D4": -19.9, "ωB97M(2)": -21.0, "CCSD(T)": -21.6}, "spread_across_methods_in_powers_of_ten": 2.5, "in_ωB97M-V": {"set_by": "the products' parting", "ΔH_kJ_per_mol": 344, "log10_of_the_prefactor_of_exp(−ΔH/RT)_per_s": 16.7}}, "300 °C": {"log10_of_the_rate_per_s": {"ωB97M-V": -14.7, "PBE0-D3(BJ)": -13.0, "r²SCAN-D4": -13.6, "ωB97M(2)": -14.5, "CCSD(T)": -15.0}, "spread_across_methods_in_powers_of_ten": 2.0, "in_ωB97M-V": {"set_by": "the products' parting", "ΔH_kJ_per_mol": 345, "log10_of_the_prefactor_of_exp(−ΔH/RT)_per_s": 16.8}}, "400 °C": {"log10_of_the_rate_per_s": {"ωB97M-V": -10.0, "PBE0-D3(BJ)": -8.6, "r²SCAN-D4": -9.1, "ωB97M(2)": -9.8, "CCSD(T)": -10.3}, "spread_across_methods_in_powers_of_ten": 1.7, "in_ωB97M-V": {"set_by": "the products' parting", "ΔH_kJ_per_mol": 345, "log10_of_the_prefactor_of_exp(−ΔH/RT)_per_s": 16.8}}}, "species": [{"species": "ZnH(OiPr)", "name": "hydrido(isopropoxo)zinc", "formula": "C3H8OZn", "spin": "singlet", "starts_relaxed": {"by the learned potential": 32, "by DFT, until clearly higher": 2}, "in_PBE0-D3(BJ)": {"bonds_to_the_centre": [{"ligand": "H", "count": 1, "distances_Å": {"Zn–H": 1.497}, "bond_order": 0.67, "relaxed_force_constant_N_per_m": 242, "ligand's_intrinsic_charge_e": -0.44}, {"ligand": "OiPr", "count": 1, "distances_Å": {"Zn–O": 1.765}, "bond_order": 0.38, "relaxed_force_constant_N_per_m": 340, "ligand's_intrinsic_charge_e": -0.75}], "angles_degrees": {"H–Zn–O": [175]}, "centre's_charge_e": {"intrinsic": 1.2, "Bader": 0.94}, "dipole_moment_D": 0.97, "highest_filled_level_eV": -7.35, "orbital_gap_eV": 6.9, "zero_point_energy_kJ_per_mol": 273.6, "entropy_at_298_K_J_per_mol_K": 349, "strongest_harmonic_infrared_bands_[cm⁻¹,km/mol]": [[494, 72], [1017, 63], [1201, 162], [2038, 100], [3104, 79]], "atoms_Å": "Zn 0.000 0.000 0.000; H 0.999 0.148 1.104; C -0.254 -1.237 -3.101; C -1.455 -1.051 -2.191; C -1.842 -2.352 -1.508; O -1.237 -0.028 -1.258; H -0.456 -1.968 -3.888; H 0.018 -0.290 -3.569; H 0.606 -1.597 -2.525; H -2.304 -0.727 -2.810; H -2.695 -2.195 -0.848; H -2.102 -3.125 -2.235; H -1.005 -2.727 -0.907"}}, {"species": "Zn(OiPr)", "name": "isopropoxozinc", "formula": "C3H7OZn", "spin": "doublet", "⟨S²⟩_in_ωB97M-V": 0.754, "starts_relaxed": {"by the learned potential": 24, "by DFT, until clearly higher": 2}, "in_PBE0-D3(BJ)": {"bonds_to_the_centre": [{"ligand": "OiPr", "count": 1, "distances_Å": {"Zn–O": 1.825}, "bond_order": 0.49, "relaxed_force_constant_N_per_m": 228, "ligand's_intrinsic_charge_e": -0.74}], "centre's_charge_e": {"intrinsic": 0.74, "Bader": 0.58}, "centre's_intrinsic_spin_population": 0.74, "dipole_moment_D": 1.23, "highest_filled_level_eV": -6.05, "orbital_gap_eV": 3.05, "zero_point_energy_kJ_per_mol": 254.3, "entropy_at_298_K_J_per_mol_K": 348, "strongest_harmonic_infrared_bands_[cm⁻¹,km/mol]": [[1001, 43], [1194, 81], [1339, 42], [3103, 77], [3132, 41]], "atoms_Å": "Zn 0.000 0.000 0.000; C -1.470 -2.807 -1.050; C -0.114 -2.365 -1.573; C 1.021 -3.063 -0.843; O 0.027 -0.971 -1.545; H -1.553 -2.578 0.019; H -1.617 -3.882 -1.173; H -2.269 -2.283 -1.575; H -0.054 -2.645 -2.636; H 0.967 -4.148 -0.959; H 1.985 -2.720 -1.222; H 0.974 -2.838 0.229"}}, {"species": "H", "name": "hydrogen atom", "formula": "H", "smiles": "[H]", "spin": "doublet", "⟨S²⟩_in_ωB97M-V": 0.75}], "run_times": ["search over shapes, conformers and spins, with the learned potential OrbMol-v2, 2 runs (12 to 13 atoms): 26 to 80 s each on 4 vCPUs (AMD EPYC).", "PBE0-D3(BJ) relaxations and vibrations, in the DFT code, 3 runs (1 to 13 atoms): 4 to 184 s each on 4 vCPUs (AMD EPYC, Intel Xeon).", "single points in four functionals, with PBE0's charges and bond orders, in the DFT code, 3 runs (1 to 13 atoms): 7 to 117 s each on 4 vCPUs (AMD EPYC, Intel Xeon).", "CCSD(T) in a triple-zeta basis, and MP2 in a quadruple-zeta one, in the DFT code, 2 runs (12 to 13 atoms): 78 to 418 s each on 16 vCPUs (AMD EPYC, Intel Xeon).", "CCSD(T) in a triple-zeta basis, and MP2 in a quadruple-zeta one, in the DFT code (1 atoms): 2 s on 4 vCPUs (AMD EPYC).", "PBE0-D3(BJ) single points of the two unrelaxed fragments, in the DFT code (12 atoms): 5 s on 4 vCPUs (AMD EPYC)."]}